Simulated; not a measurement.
{"formula": "Ca2ScTaN4", "space_group": "P2/m", "property": "a calculation that gave no result", "of": {"calculation": "the electrons' response", "settings": {"functional": "hse06"}}, "method": {"name": "the electrons' response in HSE06, for the crystal as relaxed in r²SCAN", "program": "dft"}, "caution": "The crystal's structure or ground state is in some doubt; see the notes after the results.", "structure": {"cell": {"a": 5.597, "b": 3.223, "c": 5.823, "beta": 108.54}, "sites": [["Ca", "1a", 0, 0, 0], ["Ca", "1e", 0.5, 0.5, 0], ["Sc", "1f", 0, 0.5, 0.5], ["Ta", "1g", 0.5, 0, 0.5], ["N", "2m", 0.2542, 0, 0.7099], ["N", "2n", 0.2752, 0.5, 0.2894]], "relaxed_in": "r²SCAN", "starting_structure": "a calculated one from the Alexandria database"}, "ground_state": {"method": "r²SCAN", "program": "dft", "energy_above_hull_meV_per_atom": 24, "magnetic_order": "none"}, "notes_on_the_results": {"notes": ["The hybrid's run starts from a semilocal one with whole bands filled, and that did not reach self-consistency, as can happen where it has no gap.", "The remaining notes are on the crystal's structure and ground state.", "In r²SCAN, a gap as narrow as this crystal's is often half the real one, or less."]}, "run_times": {"this_calculation": ["HSE06 single point (8 atoms, 80 k-points): 7 s on 16 vCPUs (AMD EPYC).", "HSE06 DFPT permittivity and Born charges with their ground state, with its SCF unconverged, 2 runs (8 atoms, 80 k-points): 8 to 12 s each on 16 vCPUs.", "Together these used 7.2 vCPU-minutes."]}}